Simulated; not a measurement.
{"formula": "LiInThBr6", "space_group": "P-31c", "property": "effective masses", "method": {"name": "r²SCAN+rVV10 without spin–orbit coupling or phonons, as the bare bands' conductivity masses, averaged over each edge's carriers at 300 K", "program": "The DFT code and BoltzTraP2 26.3.1"}, "notes": ["A carrier's mass is the harmonic mean over directions.", "The distance to the next band is the least at one k-point, among the states within 0.1 eV of the edge.", "A density-of-states mass gives the effective density of states at 300 K, and can lie under the conductivity mass where a band isn't parabolic.", "Values are capped at 50 mₑ. A heavier mass is only rough, and the interpolation's noise can make it far too light.", "In reality an actinide's 5f bands are much changed by spin–orbit coupling and by correlation, which are left out, so the figures for any edge that is made of them are only a rough guide.", "The remaining notes are on the crystal's structure and ground state.", "The gap of a halide in r²SCAN+rVV10 is typically 25 to 35% too narrow, by our tests.", "With spin–orbit coupling a gap in r²SCAN+rVV10 is usually too narrow, so it needn't be nearer the real one than the gap without."], "caution": "Some of these results are doubtful; see the notes after them.", "values": {"electron_mass_mₑ": "over 50", "electron_masses_by_direction_mₑ": {"in the ab plane": "over 50", "along c": "over 50"}, "electron_density_of_states_mass_mₑ": 31, "effective_density_of_conduction_states_at_300_K_per_cm3": 4.4e+21, "conduction_bottom_at": "Γ", "distance_to_the_next_conduction_band_eV": 0.0, "hole_mass_mₑ": 0.79, "hole_masses_by_direction_mₑ": {"in the ab plane": 0.94, "along c": 0.6}, "hole_density_of_states_mass_mₑ": 0.76, "effective_density_of_valence_states_at_300_K_per_cm3": 1.7e+19, "valence_top_at": "Γ", "distance_to_the_next_valence_band_eV": 0.49}, "structure": {"cell": {"a": 7.188, "c": 13.838}, "sites": [["Li", "2c", "1/3", "2/3", 0.25], ["In", "2b", 0, 0, 0], ["Th", "2d", "2/3", "1/3", 0.25], ["Br", "12i", 0.01, 0.3734, 0.1327]], "relaxed_in": "r²SCAN+rVV10", "starting_structure": "a calculated one from the Alexandria database"}, "ground_state": {"method": "r²SCAN+rVV10", "program": "dft", "energy_above_hull_meV_per_atom": 41, "magnetic_order": "none"}, "notes_on_the_results": {"notes": ["Electrons, whose edge lies at Γ: 270 mₑ in the ab plane and 150 along c, with a harmonic mean of 210. Their density-of-states mass, with all bands and valleys, is 31.4 mₑ. At the edge's own wavevector, the next band lies 0.04 eV higher. Among the states within 0.1 eV of the edge, that vertical distance falls to zero.", "HSE06 puts the conduction bottom at M, so the electrons' masses may differ from these.", "The interpolation failed our checks on a uniform k-mesh of 108 points, so these masses are from one of 320, with any finer points near the band edges."], "on_the_method": {"known_error": "We have no test on bands as narrow as its electrons', whose masses depend strongly on the functional, and whose real carriers often hop as small polarons."}}, "run_times": {"this_property": ["r²SCAN+rVV10 single point with band energies, 12 runs (18 atoms, 32 k-points): from 10 s (bands at 17 k-points) to 55 s (bands at 320 k-points) on 16 vCPUs, summing to 5.8 min.", "r²SCAN+rVV10 single point with band energies (18 atoms, 32 k-points, bands at 1 k-point): 16 s on 4 vCPUs (Intel Xeon).", "BoltzTraP2, band interpolation and Boltzmann transport, 2 runs (18 atoms, 19 bands): 16 s (184 irreducible k-points) and 51 s (356 irreducible k-points) on 4 vCPUs (Intel Xeon).", "Together these used 98 vCPU-minutes."]}}